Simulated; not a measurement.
{"formula": "LiIn", "space_group": "Fd-3m", "property": "relaxed structure and ground state", "method": {"name": "B3LYP", "program": "dft", "in_general": "The crystal is relaxed with density functional theory in a plane-wave PAW code, using B3LYP, a hybrid functional that was fitted to molecules, with a fifth of exact exchange, with spin. DFT starts from a learned potential's guess (PET-MAD or PET-OMat) where that lies near the starting structure, and from the starting structure too where the guess goes far. A few collinear magnetic orders are tried wherever a moment survives, and the relaxation keeps the starting symmetry unless such an order lowers it. All this is at 0 K, for perfectly ordered crystals, without zero-point energy, spin–orbit coupling, a Hubbard U or long-range dispersion forces. Here r²SCAN relaxes each crystal first and searches its magnetic orders. B3LYP then relaxes it again on a coarser k-mesh, and its energy is corrected to the usual mesh by the change that r²SCAN shows between the two. In HSE06, where we tested it, that leaves an error of about 2 meV per atom in an insulator, and up to 20 in a metal. Where both functionals give a crystal no moments and a gap of over 0.15 eV, and r²SCAN shows that the coarser mesh displaces its structure, that is corrected in the same way."}, "notes": ["B3LYP began from r²SCAN's result, and ran on a coarser k-mesh. Its energy is corrected to the usual mesh by the change that r²SCAN shows between the two, which in a metal leaves it uncertain by 5 to 20 meV per atom."], "values": {"volume_Å3_per_atom": 20.68, "density_g_per_cm3": 4.89, "formation_energy_eV_per_atom": -0.349, "band_gap_eV": 0.0, "magnetic_order": "none"}, "structure": {"origin_choice": 2, "cell": {"a": 6.917}, "sites": [["Li", "8a", 0.125, 0.125, 0.125], ["In", "8b", 0.375, 0.375, 0.375]], "relaxed_in": "B3LYP", "starting_structure": "a measured one from the Crystallography Open Database", "before_relaxation": {"space_group": "Fd-3m", "origin_choice": 2, "cell": {"a": 6.786}, "sites": [["Li", "8a", 0.125, 0.125, 0.125], ["In", "8b", 0.375, 0.375, 0.375]]}}, "measured": ["Measured at an unlisted temperature: a = 6.786 Å (Zeitschrift für Physikalische Chemie, Abteilung B: Chemie der Elementarprozesse, Aufbau der Materie 20, 245, 1933; COD 1539527). Cells that old were often given in kX units, and so may be 0.2% too short. The relaxed volume is 5.9% larger."], "notes_on_the_results": {"notes": ["Relaxed LiIn: space group Fd-3m, 4 atoms in the primitive cell, 20.68 Å³ per atom, 4.89 g/cm³", "Neighbours: Li has 4 Li at 3.00 Å and 10 In (4 at 3.00 and 6 at 3.46 Å). In has 4 In at 3.00 Å and 10 Li (4 at 3.00 and 6 at 3.46 Å).", "Formation energy: −0.349 eV per atom, from bcc Li (space group Im-3m) and tetragonal In (space group I4/mmm).", "Magnetism: no moments.", "r²SCAN had relaxed the crystal to 19.88 Å³ per atom.", "Band gap (B3LYP): none, so it is a metal."]}, "run_times": {"this_calculation": ["r²SCAN single point, 5 runs (4 atoms): from 2 s (7×7×7 k-mesh) to 4 s (14×14×14 k-mesh) on 4 vCPUs, summing to 17 s.", "r²SCAN relaxation, 2 runs (4 atoms, 4 steps): 7 s (8×8×8 k-mesh) and 20 s (14×14×14 k-mesh) on 4 vCPUs (Intel Xeon).", "B3LYP relaxation (4 atoms, 7×7×7 k-mesh, 4 steps): 44 s on 16 vCPUs (AMD EPYC).", "Together these used 15 vCPU-minutes."]}}